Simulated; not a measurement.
{"formula": "K2EuSiSe5", "space_group": "P2_1/c", "property": "a calculation that gave no result", "of": {"calculation": "magnetocrystalline anisotropy", "settings": {"functional": "r2SCAN", "self-consistent": true}}, "method": {"name": "magnetocrystalline anisotropy, for the crystal as relaxed in r²SCAN+rVV10", "program": "dft"}, "notes": ["The remaining notes are on the crystal's structure and ground state.", "r²SCAN can make the volume of a compound of divalent Eu 5% too small.", "r²SCAN puts europium's filled 4f states too high, so the real gap may be much wider than r²SCAN's.", "r²SCAN+rVV10 can choose the wrong magnetic order, or give one to a crystal that really has none."], "caution": "The crystal's structure or ground state is in some doubt; see the notes after the results.", "structure": {"cell": {"a": 11.621, "b": 9.776, "c": 8.822, "beta": 91.28}, "sites": [["K", "4e", 0.0535, 0.1985, 0.0364], ["K", "4e", 0.196, 0.5555, 0.8681], ["Eu", "4e", 0.4855, 0.2308, 0.1004], ["Si", "4e", 0.2525, 0.02, 0.792], ["Se", "4e", 0.0739, 0.5141, 0.1941], ["Se", "4e", 0.2466, 0.6293, 0.496], ["Se", "4e", 0.2868, 0.2406, 0.8531], ["Se", "4e", 0.3997, 0.5393, 0.1376], ["Se", "4e", 0.4151, 0.5629, 0.6652]], "relaxed_in": "r²SCAN+rVV10", "starting_structure": "a measured one from the Crystallography Open Database"}, "ground_state": {"method": "r²SCAN+rVV10", "program": "dft", "energy_above_hull_meV_per_atom": 21, "magnetic_order": "ferromagnetic", "kind_of_order_is_decided_in_this_method": false}, "notes_on_the_results": {"notes": ["The anisotropy is not settled, since the spins' response to spin–orbit coupling comes out unstable. An unstable response may be the method's fault, or the calculated collinear order may be no minimum.", "The remaining notes are on the crystal's structure and ground state.", "The magnetic order is undecided, since the lowest states are too close to rank with confidence."]}, "run_times": {"this_calculation": ["r²SCAN single point with force-theorem magnetic anisotropy, stopped by an error, 3 runs (36 atoms, 3×3×3 k-mesh, spin-polarised): 5.0 to 9.9 min each on 16 vCPUs (AMD EPYC), summing to 22 min."]}}